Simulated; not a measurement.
{"material": "amorphous Ge₂₆Se₅₀Te₂₄", "nominal_atomic_percent": {"Ge": 26.0, "Se": 50.0, "Te": 24.0}, "how_its_cells_were_made": "A learned potential (a NEP) cooled 6 melts of about 100 atoms (starting temperature 1200 K) at 0.7 K/ps, under 0.3 GPa, and another, PET-MAD, annealed them. VASP, in r²SCAN+rVV10 without spin, then relaxed each glass's atoms and volume at 0 K. The melts were cooled under a load, which was chosen to bring six trial glasses near their measured densities. So fast a quench leaves more disorder than a real glass has, and the composition may really crystallise or unmix.", "cells": 6, "density": {"method": "The volume that VASP's r²SCAN+rVV10 gave after the learned potential's quench.", "known_error": "It was about 4% under the measured density in 32 chalcogenide glasses and films.", "g_per_cm3": 4.64}, "thermal_conductivity": {"method": "Calculated by the harmonic theory of Allen and Feldman, in r²SCAN+rVV10 without spin, by our plane-wave PAW DFT code. That relaxed each cell's atoms again at its volume, to 0.003 eV/Å, and found its force constants by perturbation theory, at 300 eV and Γ. They were interpolated to 4×4×4 wavevectors, with the long-ranged forces of the Born charges. Those forces are left out in cell 6, where the filled and empty levels at that k-point, which may be a defect's, lie within 0.5 eV, and the levels there are smeared by 0.05 eV. A mode's diffusivity sums its couplings to the others by the heat flux, and we gave that sum's delta function a Gaussian's standard deviation of 0.35 to 0.36 meV, which is four spacings of the lower half of the modes. The modes have Bose–Einstein statistics, and the structure is frozen at every temperature. Anharmonicity, the long free paths of sound waves, any electrons' heat and a film's interfaces are left out.", "known_error": "It usually reads low, and it failed its check on changes. For about 35 chalcogenide glasses and films at room temperature, it gave a median of about 0.75 of the measured value, and 0.6 to 1.15 for eight in ten. Most bulk selenides read about 0.7, as did Ge₂Sb₂Te₅, the best-measured film, while one laboratory's films and two Te-rich glasses mostly read high. It followed the changes among bulk Ge–Ga–Se glasses, but among like tellurides it did worse than assuming none. Other temperatures are unchecked, and many such glasses soften or crystallise below 600 K.", "numerical_tests": "In tests on about ten chalcogenide cells, another k-point moved the value at 300 K by up to 4%, and the recommended 500 eV by about 1% at most. Leaving out the Born charges' forces lowered it by 2 to 6%. VASP's force constants, with our own sum, gave 7% more in one cell. Twice the atoms moved GeSe₂'s by −1 ± 3%.", "at_300_k_w_per_m_k": 0.133, "its_standard_error_over_the_cells": 0.003, "by_cell_at_300_k_w_per_m_k": {"1": 0.141, "2": 0.128, "3": 0.124, "4": 0.128, "5": 0.142, "6": 0.134}, "thermal_diffusivity_at_300_k_mm2_per_s": 0.108, "by_temperature_w_per_m_k": {"100 K": 0.121, "150 K": 0.128, "200 K": 0.131, "250 K": 0.132, "300 K": 0.133, "400 K": 0.134, "500 K": 0.134, "600 K": 0.134}}, "minimum_thermal_conductivity": {"method": "Cahill and Pohl's formula, for comparison, with the speeds of sound from Voigt's averages of VASP's r²SCAN+rVV10 elastic constants. For those a learned potential proposed how the ions follow a strain.", "known_error": "It reads high. For about 35 chalcogenides, the value at 300 K was a median 1.3 times the measured one, and 1.1 to 2.1 for eight in ten. Such cells' Young's moduli average about 14% under the measured ones, so the speeds are probably a little low.", "longitudinal_and_transverse_speeds_km_per_s": [2.22, 1.22], "at_300_k_w_per_m_k": 0.25, "at_high_temperature_w_per_m_k": 0.26}, "thermodynamics": {"method": "Our harmonic sums over the same r²SCAN+rVV10 modes of our DFT code, at constant volume.", "known_error": "They weren't checked against measurements. They leave out anharmonicity, expansion, the glass transition and the configurational entropy.", "heat_capacity_j_per_g_k": {"100 K": 0.198, "150 K": 0.234, "200 K": 0.251, "250 K": 0.261, "300 K": 0.266, "400 K": 0.272, "500 K": 0.275, "600 K": 0.277}, "vibrational_entropy_at_300_k_j_per_k_and_mole_of_atoms": 42.5, "zero_point_energy_mev_per_atom": 25.8}, "vibrations": {"method": "Our sums over the same harmonic r²SCAN+rVV10 modes and Allen–Feldman diffusivities of our DFT code, with the cells pooled. A participation ratio is 1 where all atoms share a mode's energy equally.", "known_error": "They weren't checked against measurements. In four cells of various glasses, VASP's wavenumbers agreed within about 5 cm⁻¹ (root mean square). So small a cell describes the lowest band poorly, and overstates a localised mode's participation ratio.", "columns": ["per cent of the modes", "their mean diffusivity in mm²/s", "per cent of the conductivity at 300 K", "their mean participation ratio at Γ", "per cent of the infrared intensity at Γ, by the Born charges of cells 1, 2, 3, 4 and 5"], "by_wavenumber_per_cm": {"0 to 20": [3.1, 0.412, 12.6, 0.31, 0.1], "20 to 40": [9.6, 0.266, 25.0, 0.42, 0.7], "40 to 60": [11.3, 0.194, 21.4, 0.42, 1.4], "60 to 80": [11.9, 0.149, 17.2, 0.44, 2.2], "80 to 100": [11.2, 0.101, 10.9, 0.41, 3.5], "100 to 120": [6.7, 0.068, 4.4, 0.32, 2.0], "120 to 140": [3.8, 0.031, 1.1, 0.21, 1.6], "140 to 160": [3.0, 0.012, 0.3, 0.13, 1.6], "160 to 180": [4.7, 0.01, 0.4, 0.1, 3.6], "180 to 200": [4.2, 0.01, 0.4, 0.09, 3.4], "200 to 220": [4.4, 0.009, 0.4, 0.07, 6.0], "220 to 240": [5.3, 0.014, 0.7, 0.08, 16.8], "240 to 260": [6.1, 0.038, 2.0, 0.15, 27.6], "260 to 280": [5.2, 0.036, 1.6, 0.16, 13.8], "280 to 300": [5.9, 0.025, 1.2, 0.14, 9.9], "300 to 320": [3.2, 0.016, 0.4, 0.1, 5.4], "320 to 340": [0.2, 0.004, 0.0, 0.06, 0.4]}}, "dielectric_response": {"method": "Perturbation theory in r²SCAN+rVV10 by our DFT code, on one shifted k-point, with the ions' part from the harmonic modes at Γ. One soft mode can dominate that part in a cell, so these are medians over cells 1, 2, 3, 4 and 5.", "known_error": "These weren't checked against measurements, and defect levels in a quenched cell's gap can inflate them. In 99 chalcogenide cells the electronic constant was a median 6% above that of a method in VASP, and the static one 9%. In cells 2, 4 and 5, the program warned that the k-points may be too few for this response.", "electronic_dielectric_constant": 8.2, "static_dielectric_constant": 11.6, "mean_born_charges_e": {"Ge": 2.38, "Se": -1.24, "Te": -0.02}}, "run_times": ["r²SCAN+rVV10 relaxation, perturbation theory with a field and Allen–Feldman sums in our DFT code, 5 runs (100 atoms): 1,061 to 1,406 s each on 16 vCPUs (AMD EPYC).", "r²SCAN+rVV10 relaxation, perturbation theory and Allen–Feldman sums in our DFT code (100 atoms): 1,204 s on 16 vCPUs (AMD EPYC)."]}